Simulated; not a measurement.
{"formula": "Sb2Te3", "space_group": "R-3m", "property": "point defect", "of": {"defect": "N on Te's site", "site": ["Te", "6c", 0, 0, 0.2148]}, "method": {"name": "r²SCAN+rVV10 supercell at one k-point, searched from several starting structures in PBEsol, corrected for its size, and set against HSE06's band edges, with the energies of the states that are stable or nearly so from a larger supercell of 95 atoms", "program": "VASP 6.6.1, with our DFT code for the band edges and the permittivity, and pydefect 0.10.1 for the correction", "known_error": "Twenty-four acceptors' levels were 0.26 eV from measured ones on average, and mostly too deep; formation energies were 0.5 eV off for Schottky and Frenkel pairs, nearly all in halides, and a like calculation of neutral oxygen vacancies was 0.8 eV off; those tests had no larger supercell, with which 21 acceptors' error fell from 0.22 to 0.16 eV."}, "notes": ["N₂ is taken as no richer than at 1000 K and 1 bar, and all else is at 0 K.", "Only the nearest neighbours are listed, so longer bonds may be left out. An element's sites are numbered in the order in which the structure lists them.", "The remaining notes are on the crystal's structure and ground state.", "The ground state's two gaps alone don't show whether spin–orbit coupling has inverted the bands.", "Without spin–orbit coupling, a narrow gap in r²SCAN+rVV10 of a compound of Sb, Te, Hg or Tl can be too wide as well as too narrow.", "With spin–orbit coupling a gap in r²SCAN+rVV10 is usually too narrow, unless the bands are inverted, so it needn't be nearer the real one than the gap without."], "caution": "Some of these results are doubtful; see the notes after them.", "values": {"host_band_gap_eV": 0.43, "stable_charges": [0, -1], "transition_levels": [{"charges": "0/-1", "above_valence_band_eV": 0.0, "below_conduction_band_eV": 0.43, "kind": "shallow acceptor"}], "formation_energy_with_fermi_level_at_valence_band_top_eV": {"0": 2.78, "-1": 2.78}, "formation_energy_with_fermi_level_in_mid_gap_eV": 2.56, "growth_for_these_energies": {"favours_the_defect": "most", "chemical_potentials_from_elements_at_0_K_eV": {"N": -1.03, "Te": -0.22}, "in_equilibrium_with": ["N₂ gas at 1000 K and 1 bar", "elemental Sb"]}}, "structure": {"cell": {"a": 4.284, "c": 30.999}, "sites": [["Sb", "6c", 0, 0, 0.3971], ["Te", "3a", 0, 0, 0], ["Te", "6c", 0, 0, 0.2148]], "relaxed_in": "r²SCAN+rVV10", "starting_structure": "a measured one from the Crystallography Open Database"}, "ground_state": {"method": "r²SCAN+rVV10", "program": "our DFT code", "energy_above_hull_meV_per_atom": 0, "magnetic_order": "none"}, "notes_on_the_results": {"notes": ["Charges from +1 to −1 were calculated, in a supercell of 50 atoms whose images lie 11.3 Å apart. There, at one mean-value k-point, away from Γ, VASP relaxed 21 defect structures with PBEsol, and then, with r²SCAN+rVV10, the best at each charge that the defect held. A relaxation stops, often at its first step in the second functional, once it is predicted to gain under 4 meV more in the first or 8 meV in the second, and that gain is counted. One that runs out of steps may have up to 50 meV left. The size correction (after Kumagai and Oba) uses a static permittivity of 26 to over 200 by axis, from our DFT code's perturbation theory with r²SCAN. That functional gives this crystal a direct gap of only 0.31 eV, so the permittivity is a rough one, from a coarse k-mesh that avoids the points of high symmetry. Each of two sites of Te had its own search through the charges. The numbers here are for the site Te2, on which the defect costs least in r²SCAN+rVV10, to within 0.05 eV, at a charge of −1.", "Aligned by the mean electrostatic potential, HSE06's valence-band top lies 0.12 eV below r²SCAN+rVV10's, and its conduction-band bottom 0.04 eV above r²SCAN+rVV10's, whose gap is 0.28 eV with the supercell's settings. These values leave out spin–orbit coupling, which narrows the ground state's gap by 0.20 eV. Unless it is said below, a deep level stays put while those edges move, so its depth changes by that edge's shift.", "With r²SCAN+rVV10, VASP also relaxed the states that are stable or nearly so in a larger supercell, of 95 atoms whose images lie 14.9 Å apart, and corrected them likewise. That changed their energies by −0.01 eV at −1. The results include those changes, while the structures and any other state's energy are the first cell's. Counting from the valence-band top, the first cell alone gave (0/−1) shallow, under 0.01 eV from the valence-band top by a hydrogen-like model.", "The level (0/−1) is shallow: no deeper state of its hole was found by a search that began in PBEsol, and a hydrogen-like model with a calculated band mass of 0.14 free-electron masses binds it by under 0.01 eV.", "At a charge of −1, it has 3 Sb at 2.13 to 2.16 Å, where Te had 3 Sb at 3.00 Å, and lies 1.0 Å off the site.", "The levels on the other site are only for information, and are from r²SCAN+rVV10's energies in the first supercell, counted from HSE06's valence-band top. On Te1 it costs 0.04 eV more in mid-gap, and has (0/−1) shallow, under 0.01 eV from the valence-band top by a hydrogen-like model.", "With the Fermi level at the valence-band top, the formation energy is 4.04 eV at a charge of +1. By these runs that charge is never stable, and in a larger cell the defect may not keep it.", "The remaining notes are on the crystal's structure and ground state.", "Learned potentials relaxed some other structures of this formula and put them higher, and DFT didn't calculate them, so one may still be lower."]}, "run_times": {"this_property": ["Our DFT code, r²SCAN single point, 2 runs (5 atoms): 3 s (64 k-points) and 5 s (338 k-points) on 4 vCPUs (AMD EPYC 9R45).", "Our DFT code, r²SCAN single point with band energies (5 atoms, 169 k-points, bands at 88 k-points): 3 s on 16 vCPUs (Intel Xeon).", "Our DFT code, r²SCAN single point with band energies, 4 runs (5 atoms): from 3 s (121 k-points, bands at 4 k-points) to 5 s (169 k-points, bands at 23 k-points) on 4 vCPUs, summing to 16 s.", "Our DFT code, HSE06 single point with band energies (5 atoms, 100 k-points, bands at 8 k-points): 64 s on 16 vCPUs (AMD EPYC).", "Our DFT code, r²SCAN DFPT permittivity and Born charges with their ground state (5 atoms, 50 k-points): 73 s on 4 vCPUs (AMD EPYC).", "Our DFT code, r²SCAN DFPT Γ-point phonons with their ground state (5 atoms, 50 k-points): 2.5 min on 4 vCPUs (AMD EPYC).", "pydefect, finite-size charge corrections, 19 runs: 2 to 4 s each on 4 vCPUs, summing to 46 s.", "Its runs, timed or not, include those on the perfect crystal, and any on an element, but not those behind its hull of competing phases."]}}